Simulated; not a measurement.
{"formula": "EuNbO4", "space_group": "I4_1/a", "property": "relaxed structure and formation energy", "method": {"name": "r²SCAN", "program": "dft", "known_error": "On oxides and halides in our tests, it missed measured formation enthalpies by 0.07 eV per atom and volumes by 1% on average. Its competing phases and elements may have used any of our builds. Put on one zero, their energies agreed within 0.13 meV per atom in nine of ten, but about one magnetic run in fifty ended in another state."}, "notes": ["A learned potential took the relaxation's first steps, and DFT finished it. No distortion of lower symmetry was looked for, except any that an order of spins or orbitals brings, so the crystal may be unstable against one.", "The hull is built from a list of measured and predicted phases of these elements, in the same method. Most of those were relaxed by a learned potential and then loosely by DFT, which in a few left the potential's cell as it was.", "In our tests the cohesive energies of 22 transition metals missed by 0.4 eV per atom on average, and a compound carries its elements' errors in proportion.", "The formation energy is relative to distorted bcc Eu (antiferromagnetic in r²SCAN), bcc Nb and O₂ molecules.", "r²SCAN puts Eu's filled 4f levels too high, which narrows the gap of a compound of divalent Eu or closes it, and its volume can be 5% too small. It also binds trivalent Eu too weakly, by about 0.6 eV for each Eu atom beyond its usual error, in our test against measurement.", "Beside the open 4f shell of trivalent Ce, Eu or Yb, the gap in r²SCAN usually opens at the 4f levels, and was 4 to 8 times too narrow in our tests on five oxides.", "r²SCAN can choose the wrong magnetic order, or give one to a crystal that really has none."], "caution": "Some of these results are doubtful; see the notes after them.", "values": {"formation_energy_eV_per_atom": -3.154, "energy_above_hull_meV_per_atom": 0, "cohesive_energy_eV_per_atom": 6.48, "band_gap_eV": 0.7, "gap_is_direct": false, "least_direct_gap_eV": 0.72, "density_g_per_cm3": 6.64, "volume_Å3_per_atom": 12.87, "magnetic_order": "ferromagnetic", "kind_of_order_is_decided_in_this_method": false, "net_moment_μB_per_formula_unit": 6.0, "dimensions_of_bonding": 3, "is_polar": false, "nearest_neighbours_Å": {"Nb–O": 1.87, "Eu–O": 2.4}, "neighbours": {"Eu": "8 O (4 at 2.40 and 4 at 2.41 Å) [EuO₈ triangular dodecahedron]", "Nb": "4 O at 1.87 Å [NbO₄ tetrahedron, angles 107 to 116°]", "O": "1 Nb at 1.87 Å and 2 Eu at 2.40 and 2.41 Å"}, "shortest_distances_of_other_pairs_Å": {"Eu–Nb": 3.73, "Eu–Eu": 3.83, "Nb–Nb": 3.83}, "lowest_mixture_of_other_formulas": [{"formula": "Eu3NbO7", "space_group": "Cmcm", "share_of_atoms": 0.611, "formation_energy_eV_per_atom": -3.18, "structure_is_from": "the Materials Project"}, {"formula": "Nb2O5", "space_group": "C2/c", "share_of_atoms": 0.389, "formation_energy_eV_per_atom": -2.889, "structure_is_from": "the Materials Project"}], "energy_above_that_mixture_meV_per_atom": -88}, "measured": ["Measured on EuNbO4 (monoclinic fergusonite, C2/c): band gap 4.73 eV (powder, UV-vis diffuse reflectance).", "Measured on EuNbO4 (C2/c): optical gap 4.73 eV (from a fit that allows for excitons, at an unstated temperature, by diffuse reflectance, on a powder)."], "structure": {"origin_choice": 2, "cell": {"a": 5.27, "c": 11.118}, "sites": [["Eu", "4a", 0, 0.25, 0.125], ["Nb", "4b", 0, 0.25, 0.625], ["O", "16f", 0.174, 0.0048, 0.7149]], "relaxed_in": "r²SCAN", "before_relaxation": {"source": "a guess, made by putting other elements into another crystal's structure, and relaxing or resizing it with learned potentials", "space_group": "I4_1/a", "origin_choice": 2, "cell": {"a": 5.269, "c": 11.245}, "sites": [["Eu", "4a", 0, 0.25, 0.125], ["Nb", "4b", 0, 0.25, 0.625], ["O", "16f", 0.1764, 0.0037, 0.7158]]}}, "notes_on_the_results": {"notes": ["Another state ties with parallel spins, which are shown by convention.", "The lowest orders that were compared lie within 1 meV per magnetic atom of each other, so in this method the crystal would order only below about 10 K, if at all, unless other pairs of spins couple more strongly.", "Through its 8 O, Eu shares edges with 4 Eu, and corners with 8 Nb. Through its 4 O, Nb shares corners with 8 Eu.", "Another structure of this formula, one from the Materials Project in space group C2/c, lies 3 meV per atom below the crystal, which counts as a tie, and has nearly the same volume.", "The relaxed crystal is itself among the listed phases, one built by analogy with a form of NdNbO₄.", "Its Eu has a moment of about 6 μB, which marks it as trivalent, or nearly so. The real trivalent ion has no moment in its ground state, since its orbital moment, which is left out here, cancels its spin. r²SCAN also puts its one empty majority-spin 4f level at or just above the Fermi level, which closes any real gap or makes it far too narrow.", "The magnetic order is undecided, since the lowest states are too close to rank with confidence.", "The gap depends on the order: in r²SCAN and on the same k-points, another state, with opposed spins and no net moment, has a gap that is 0.13 eV wider.", "The band gap is indirect, from the zone-boundary point k = (0, 0, 1) to a point near k = (0.2, 0, 0). Both edges of the gap belong to the majority spin. The least direct gap within one spin lies at Γ. Here k is in the reciprocal axes of the conventional cell."]}, "run_times": {"relaxation_and_ground_state": ["The learned potential PET-OMat, first guess at the structure, which DFT may not use (12 atoms): 10 s on 4 vCPUs (AMD EPYC).", "r²SCAN single point, 7 runs (12 atoms, spin-polarised): from 11 s (75 k-points, light settings) to 45 s (245 k-points) on 4 vCPUs (Intel Xeon), summing to 2.6 min.", "r²SCAN single point, 4 runs (24 atoms, 64 k-points, spin-polarised, light settings): 19 to 28 s each on 16 vCPUs (Intel Xeon), summing to 97 s.", "r²SCAN relaxation (12 atoms, 128 k-points, spin-polarised, 6 steps): 14 s on 16 vCPUs (Intel Xeon).", "r²SCAN single point with band energies, 2 runs (12 atoms, 245 k-points, spin-polarised): 10 s (bands at 57 k-points) and 11 s (bands at 128 k-points) on 16 vCPUs.", "Together these used 46 vCPU-minutes."]}}